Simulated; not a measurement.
{"material": "amorphous SiO₂/largely crystalline HfO₂ with an oxide layer of 75% Ti and 25% Mg", "family": "dipole layers between amorphous silica and largely crystalline hafnia", "design": {"dopant": "Mg", "codopant": "Ti", "share": 75}, "added_cations_1e14_per_cm2": {"Mg": 1.81, "Ti": 5.44}, "method": "Learned potentials made this structure. NEP89 quenched the two films, and PET-MAD relaxed them, and then, with every mass set to 25 u, melted the middle of the stack at 5000 K, held it at 3200 K for 4.5 ps, cooled it to 1400 K in 9 ps and then to 100 K, and relaxed it. r²SCAN at 500 eV (PAW, Γ point, dipole correction) then relaxed it for up to 12 steps, towards 0.12 eV/Å. Atoms tagged 0 stayed where the potentials put them, and those tagged 2 moved as one body. The undoped stacks' and crystalline oxides' values were calculated beforehand in the DFT code, with the same PAW files. A threshold shift is the vacuum step of a blank, which is the same stack with a layer of HfO₂, less this stack's.", "check_against_measurements": "This method missed its check: for six elements, differences between mean shifts were 0.32 V off, where 0.25 was allowed and predicting no change gives 0.44. That supports a large change's direction, and not its size. The other quantities are unchecked. Measured with Ti alone, in other stacks: about +0.25 V for 1 nm of its oxide (Maeng et al., Applied Physics Letters 96, 082905, 2010).", "limits": "There is no silicon channel, gate metal or fixed charge, and the layer was put at the interface by hand. The potentials have no explicit long-range electrostatics. PET-MAD's energies favour large dipoles more than r²SCAN's do, so it probably exaggerates differences between layers. The slab's free faces can set its gap. The melt's height is fixed by an assumed volume for each oxide, which the added thickness mostly repeats.", "note": "This is one small glass. Its step scatters from glass to glass by 0.6 to 1.2 V, depending on the layer, so only the mean of many is a prediction. A state's shares are as the DFT code divides it among the atoms, and another division would give other shares.", "zero_of_the_shifts": "The blank only adds HfO₂ to HfO₂, which should shift nothing, yet its vacuum step lies 0.26 ± 0.05 V from that of the stack with no layer, for an unknown cause. So the zero of these shifts is unsure by about that much, and those from the blank were mostly more negative than the measured ones. This layer's mean shift is negative from the blank and positive from the stack with no layer, so the calculation doesn't show which way it moves a threshold.", "threshold_shift_of_all_cells_V": {"mean": -0.209, "standard_error": 0.064, "cells": 125, "mean_from_the_stack_with_no_layer": 0.057}, "r2SCAN": {"vacuum_step_hafnia_less_silica_eV": -1.033, "slab_gap_eV": 2.782, "highest_filled_state_shares": {"Si": 0.0, "O": 0.94, "Hf": 0.05, "Ti": 0.0, "Mg": 0.0}, "lowest_empty_state_shares": {"Si": 0.0, "O": 0.2, "Hf": 0.02, "Ti": 0.78, "Mg": 0.0}, "threshold_shift_V": -1.369, "largest_force_left_eV_per_angstrom": 0.118, "dopants": {"Mg": {"effective_coordination_number": 3.64, "oxygen_bond_angstrom": 2.0, "share_of_its_oxygens_on_Si": 0.5, "share_of_its_oxygens_on_Hf": 0.33}, "Ti": {"effective_coordination_number": 4.24, "oxygen_bond_angstrom": 1.858, "share_of_its_oxygens_on_Si": 0.25, "share_of_its_oxygens_on_Hf": 0.55}}, "Si_O_Si_bridges": 44, "oxygens_on_one_Si": 8, "O_O_bonds": 0}, "structure_from_the_learned_potentials": {"cell_angstrom": [10.5, 10.5, 29.0], "elements": "Si O O O O O Si Si Si O O Si O O O O Si O Si O O Si Si O O O Si O O Si O O Si Si O Si O Si O O Si Si Si O O O O O Si O O O O O O O O O Si O O O Si O Si O Si O O O Si O Hf Hf Hf O O O O O O O O O O O O Hf Hf Hf O O Hf Hf Hf O Hf Hf O Hf Hf O O O O O Hf O O O Hf Hf O Hf O O O Hf O Hf O O O O O O O O Hf O O O O O O Hf Hf Hf O Hf O O O O O Ti Ti O O Mg O Ti Ti O O Mg Ti O O O O O O O O Ti", "tags": "1110001011101001010110000001010001111000110010010101001010110110100101012222112221122111111211222121212111221111211122122111122222122121222111221111111111111111111111", "positions_angstrom": [[7.928, 4.865, 11.37], [8.852, 5.416, 10.121], [5.493, 9.854, 10.392], [1.648, 9.165, 5.796], [3.771, 7.743, 5.418], [7.476, 1.032, 6.059], [4.38, 3.158, 12.586], [8.667, 5.42, 8.473], [10.256, 4.739, 13.094], [1.384, 0.518, 13.315], [6.999, 5.787, 12.396], [5.131, 8.196, 6.206], [8.933, 0.434, 12.431], [7.151, 5.95, 8.353], [3.136, 3.356, 7.362], [7.158, 5.003, 15.015], [9.757, 3.975, 6.45], [2.565, 4.55, 19.714], [4.71, 3.02, 7.334], [5.094, 2.293, 11.441], [1.963, 4.226, 9.6], [0.182, 9.459, 6.412], [2.316, 7.725, 6.115], [6.136, 0.165, 8.082], [9.752, 8.157, 6.075], [8.655, 4.036, 7.639], [6.038, 0.501, 6.522], [3.136, 10.362, 11.409], [9.465, 2.635, 5.645], [2.015, 3.834, 11.173], [4.958, 1.707, 6.396], [1.26, 6.576, 5.696], [10.224, 6.617, 6.26], [4.21, 9.155, 11.06], [3.423, 4.268, 11.881], [6.037, 2.665, 10.187], [5.342, 3.943, 13.59], [5.891, 5.716, 7.364], [1.317, 1.88, 8.663], [0.708, 3.971, 7.167], [6.732, 10.477, 9.591], [6.17, 5.359, 13.784], [0.189, 0.71, 8.822], [9.818, 6.382, 7.832], [5.725, 8.763, 15.725], [0.458, 9.828, 7.988], [9.933, 0.17, 5.697], [7.1, 1.484, 10.05], [9.016, 1.282, 6.413], [5.196, 6.613, 14.097], [6.062, 6.858, 6.19], [10.436, 0.302, 10.346], [9.345, 1.273, 8.034], [4.539, 5.926, 8.255], [3.678, 7.94, 10.056], [2.402, 7.455, 7.725], [0.114, 8.75, 14.205], [9.585, 5.311, 5.522], [2.529, 1.056, 12.315], [0.862, 4.603, 11.93], [4.741, 8.423, 7.776], [4.678, 8.559, 12.477], [0.221, 7.742, 12.887], [5.104, 2.772, 8.878], [9.297, 9.964, 11.17], [5.697, 9.625, 5.699], [1.774, 3.389, 8.232], [1.94, 2.218, 11.356], [5.662, 4.224, 6.764], [9.83, 8.532, 11.729], [3.788, 7.325, 8.532], [8.069, 9.668, 10.092], [4.33, 4.485, 23.142], [7.83, 9.738, 23.16], [6.08, 1.821, 22.045], [7.83, 0.706, 21.767], [2.599, 7.349, 19.863], [8.293, 2.344, 17.548], [6.082, 8.443, 23.529], [4.331, 3.232, 21.557], [7.834, 8.487, 21.574], [1.108, 4.811, 17.707], [2.475, 2.046, 19.855], [6.078, 5.632, 23.574], [6.077, 0.387, 23.581], [9.541, 4.731, 16.476], [6.073, 2.154, 19.833], [3.853, 8.356, 16.304], [4.364, 8.854, 19.535], [6.078, 6.005, 18.456], [6.136, 7.339, 19.994], [4.33, 0.705, 21.76], [9.646, 6.127, 18.166], [0.841, 3.473, 19.438], [4.33, 9.739, 23.157], [0.83, 0.706, 21.76], [0.83, 4.487, 23.147], [7.727, 3.269, 19.38], [4.332, 8.485, 21.573], [4.37, 3.42, 19.444], [7.829, 4.485, 23.145], [7.886, 10.123, 17.453], [2.58, 0.389, 23.578], [1.719, 7.44, 12.502], [6.077, 9.807, 19.461], [5.456, 1.22, 15.782], [2.582, 7.075, 22.054], [9.577, 3.193, 23.52], [9.592, 2.019, 19.793], [0.75, 2.297, 17.641], [2.692, 6.081, 18.228], [0.776, 8.721, 19.471], [9.583, 8.446, 23.53], [7.747, 8.751, 19.409], [9.555, 4.587, 19.429], [2.761, 8.99, 14.769], [7.831, 5.961, 21.762], [9.579, 1.824, 22.049], [9.468, 9.864, 19.504], [9.582, 7.076, 22.055], [2.582, 5.634, 23.575], [2.536, 9.893, 19.786], [0.814, 10.121, 17.859], [9.6, 7.334, 19.926], [0.766, 7.313, 18.009], [2.581, 3.194, 23.512], [0.826, 3.233, 21.563], [9.581, 0.388, 23.582], [2.58, 1.822, 22.043], [7.83, 3.233, 21.56], [4.4, 4.896, 18.006], [9.58, 5.634, 23.575], [0.832, 5.958, 21.761], [3.841, 9.814, 17.68], [0.83, 8.484, 21.573], [9.564, 0.783, 17.979], [0.83, 9.74, 23.156], [6.081, 7.076, 22.053], [6.079, 3.191, 23.514], [2.46, 0.74, 18.236], [6.107, 4.638, 19.892], [0.253, 3.919, 14.406], [4.332, 5.958, 21.756], [2.58, 8.446, 23.527], [2.489, 0.838, 15.995], [1.204, 10.059, 14.821], [8.044, 3.795, 16.122], [6.824, 3.995, 10.574], [2.609, 3.572, 15.709], [6.11, 8.426, 13.787], [10.119, 0.531, 15.568], [8.835, 0.813, 14.234], [0.897, 3.703, 16.176], [7.255, 4.517, 17.699], [3.557, 1.941, 13.364], [3.358, 7.393, 13.397], [6.584, 10.339, 16.133], [8.907, 4.092, 12.415], [7.854, 7.164, 18.003], [9.961, 6.331, 13.297], [4.542, 7.412, 18.075], [8.183, 2.349, 14.837], [3.909, 2.225, 17.725], [2.854, 6.688, 16.306], [7.461, 10.083, 14.532], [3.761, 2.06, 15.89]]}, "structure_after_r2SCAN": {"cell_angstrom": [10.5, 10.5, 29.0], "elements": "Si O O O O O Si Si Si O O Si O O O O Si O Si O O Si Si O O O Si O O Si O O Si Si O Si O Si O O Si Si Si O O O O O Si O O O O O O O O O Si O O O Si O Si O Si O O O Si O Hf Hf Hf O O O O O O O O O O O O Hf Hf Hf O O Hf Hf Hf O Hf Hf O Hf Hf O O O O O Hf O O O Hf Hf O Hf O O O Hf O Hf O O O O O O O O Hf O O O O O O Hf Hf Hf O Hf O O O O O Ti Ti O O Mg O Ti Ti O O Mg Ti O O O O O O O O Ti", "tags": "1110001011101001010110000001010001111000110010010101001010110110100101012222112221122111111211222121212111221111211122122111122222122121222111221111111111111111111111", "positions_angstrom": [[7.781, 4.829, 11.348], [8.759, 5.386, 10.136], [5.568, 9.746, 10.397], [1.648, 9.165, 5.796], [3.771, 7.743, 5.418], [7.476, 1.032, 6.059], [4.228, 3.006, 12.575], [8.667, 5.42, 8.473], [10.08, 4.496, 12.931], [1.281, 0.234, 13.09], [6.85, 5.732, 12.421], [5.131, 8.196, 6.206], [8.787, 0.142, 12.247], [7.151, 5.95, 8.353], [3.136, 3.356, 7.362], [6.932, 4.843, 15.011], [9.757, 3.975, 6.45], [2.279, 4.039, 19.411], [4.71, 3.02, 7.334], [4.955, 2.225, 11.386], [2.027, 4.196, 9.596], [0.182, 9.459, 6.412], [2.316, 7.725, 6.115], [6.136, 0.165, 8.082], [9.752, 8.157, 6.075], [8.655, 4.036, 7.639], [6.038, 0.501, 6.522], [3.155, 10.281, 11.283], [9.465, 2.635, 5.645], [1.916, 3.712, 11.136], [4.958, 1.707, 6.396], [1.26, 6.576, 5.696], [10.224, 6.617, 6.26], [4.244, 9.094, 11.009], [3.228, 4.161, 12.001], [5.975, 2.616, 10.202], [5.225, 3.759, 13.551], [5.891, 5.716, 7.364], [1.317, 1.88, 8.663], [0.708, 3.971, 7.167], [6.743, 10.446, 9.561], [5.984, 5.196, 13.77], [0.189, 0.71, 8.822], [9.818, 6.382, 7.832], [5.561, 8.452, 15.579], [0.458, 9.828, 7.988], [9.933, 0.17, 5.697], [7.056, 1.44, 10.109], [9.016, 1.282, 6.413], [4.926, 6.409, 14.044], [6.062, 6.858, 6.19], [10.445, 0.224, 10.324], [9.345, 1.273, 8.034], [4.539, 5.926, 8.255], [3.674, 7.882, 10.05], [2.402, 7.455, 7.725], [-0.076, 8.47, 13.924], [9.585, 5.311, 5.522], [2.442, 0.892, 12.204], [0.603, 4.369, 11.695], [4.741, 8.423, 7.776], [4.622, 8.416, 12.407], [0.081, 7.471, 12.619], [5.104, 2.772, 8.878], [9.282, 9.771, 10.979], [5.697, 9.625, 5.699], [1.774, 3.389, 8.232], [1.898, 2.092, 11.274], [5.662, 4.224, 6.764], [9.75, 8.291, 11.438], [3.788, 7.325, 8.532], [8.105, 9.6, 9.835], [4.005, 3.942, 22.833], [7.505, 9.195, 22.851], [5.755, 1.278, 21.736], [7.505, 0.163, 21.458], [2.294, 6.82, 19.528], [7.957, 1.818, 17.234], [5.757, 7.9, 23.22], [4.006, 2.689, 21.248], [7.509, 7.944, 21.265], [0.814, 4.307, 17.434], [2.146, 1.512, 19.572], [5.753, 5.09, 23.265], [5.752, -0.156, 23.272], [9.29, 4.183, 16.197], [5.77, 1.622, 19.529], [3.672, 7.778, 15.948], [4.046, 8.31, 19.211], [5.785, 5.483, 18.18], [5.81, 6.828, 19.691], [4.005, 0.162, 21.451], [9.301, 5.607, 17.888], [0.563, 2.97, 19.162], [4.005, 9.196, 22.848], [0.505, 0.163, 21.451], [0.505, 3.944, 22.838], [7.424, 2.735, 19.104], [4.008, 7.942, 21.264], [4.072, 2.91, 19.161], [7.504, 3.942, 22.836], [7.664, 9.624, 17.225], [2.255, -0.154, 23.269], [1.563, 7.144, 12.206], [5.746, 9.28, 19.089], [5.259, 0.91, 15.57], [2.257, 6.532, 21.745], [9.252, 2.65, 23.211], [9.257, 1.49, 19.506], [0.467, 1.801, 17.39], [2.407, 5.565, 17.889], [0.466, 8.188, 19.159], [9.258, 7.903, 23.221], [7.442, 8.245, 19.105], [9.271, 4.054, 19.145], [2.57, 8.599, 14.501], [7.506, 5.418, 21.453], [9.254, 1.281, 21.74], [9.184, 9.331, 19.243], [9.257, 6.533, 21.746], [2.257, 5.091, 23.266], [2.236, 9.367, 19.494], [0.502, 9.622, 17.565], [9.272, 6.796, 19.627], [0.413, 6.786, 17.701], [2.256, 2.651, 23.203], [0.501, 2.69, 21.254], [9.256, -0.154, 23.272], [2.255, 1.279, 21.734], [7.505, 2.69, 21.251], [4.122, 4.362, 17.684], [9.255, 5.091, 23.266], [0.507, 5.415, 21.452], [3.45, 9.209, 17.327], [0.506, 7.941, 21.264], [9.291, 0.301, 17.75], [0.505, 9.197, 22.847], [5.756, 6.533, 21.744], [5.754, 2.648, 23.205], [2.166, 0.204, 17.95], [5.779, 4.114, 19.615], [0.14, 3.61, 14.155], [4.007, 5.415, 21.447], [2.255, 7.903, 23.218], [2.234, 0.423, 15.733], [1.058, 9.723, 14.575], [7.76, 3.353, 15.882], [6.658, 4.008, 10.547], [2.398, 3.135, 15.545], [6.052, 8.17, 13.667], [9.926, 0.226, 15.288], [8.625, 0.497, 14.022], [0.658, 3.221, 15.932], [7.067, 4.055, 17.514], [3.439, 1.733, 13.302], [3.226, 7.152, 13.033], [6.373, 10.007, 15.956], [8.672, 3.908, 12.337], [7.537, 6.679, 17.709], [9.8, 6.096, 13.1], [4.272, 6.869, 17.738], [7.919, 2.058, 14.518], [3.636, 1.68, 17.506], [2.526, 6.203, 15.994], [7.266, 9.762, 14.337], [3.532, 1.639, 15.674]]}, "run_times": ["melt and quench of 2 cells with the learned potential PET-MAD, 64 runs (166 atoms): 2,293 to 5,733 s each on 4 vCPUs (AMD EPYC, Intel Xeon).", "r²SCAN relaxation, 127 runs (166 atoms): 90 to 1,188 s each on 16 vCPUs (AMD EPYC, Intel Xeon).", "HSE06 single point, 4 runs (166 atoms): 429 to 590 s each on 16 vCPUs (AMD EPYC)."]}